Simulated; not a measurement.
{"formula": "MnIr2Ga4", "space_group": "R-3m", "property": "magnetic moments under pressure", "method": {"name": "r²SCAN, from cells of slightly less and more volume with the shape and atoms relaxed, at 0 K", "program": "dft", "known_error": "In our tests of r²SCAN on three strongly magnetic metals, the net moment's fall with pressure was within 12% of the measured one in two of them, but three times too small in YFe₂, and in 29 crystals whose d ln m/d ln V was 1 or more, another meta-GGA found no magnetic order in half, and typically differed by a factor of two in the rest."}, "notes": ["The values leave out spin–orbit coupling.", "The remaining notes are on the crystal's structure and ground state.", "r²SCAN can give a metal moments that are too large, or that the real one lacks, and can choose the wrong order."], "structure": {"cell": {"a": 4.248, "c": 20.349}, "sites": [["Mn", "3a", 0, 0, 0], ["Ir", "6c", 0, 0, 0.2569], ["Ga", "6c", 0, 0, 0.1324], ["Ga", "6c", 0, 0, 0.3881]], "relaxed_in": "r²SCAN", "starting_structure": "a guess, made by putting other elements into another crystal's structure, and relaxing or resizing it with learned potentials"}, "values": {"log_moment_slope_with_log_volume": 0.69, "hydrostatic_bulk_modulus_GPa": 164}, "ground_state": {"method": "r²SCAN", "program": "dft", "energy_above_hull_meV_per_atom": 0, "magnetic_order": "ferromagnetic"}, "notes_on_the_results": {"notes": ["With 2% less and more volume (steps of 0.02 in ln V), and the shape and atoms relaxed, in the same magnetic order, the pressure changes by +3.44 and −3.11 GPa, which is a bulk modulus of 164 GPa. Each 1% of volume changes a by 0.30% and c by 0.40%.", "The integral of the spin density's size, which is 0.64 μB per atom, changes by −1.39% when squeezed and by +1.36% when stretched, so d ln m/d ln V is 0.69. The net moment changes by −0.021 and +0.021 μB per formula unit."]}, "run_times": {"this_property": ["r²SCAN relaxation in a fixed cell, 5 runs (7 atoms, 864 k-points, spin-polarised): from 10 s (1 step) to 18 s (3 steps) on 16 vCPUs (AMD EPYC), summing to 67 s."]}}